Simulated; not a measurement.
{"formula": "Cs2UTe3O12", "space_group": "R-3m", "property": "relaxed structure and formation energy", "method": {"name": "r²SCAN", "program": "dft", "known_error": "On compounds of Pa to Cm in our tests, with or without rVV10, it missed over 50 measured formation enthalpies by 0.07 to 0.08 eV per atom and 147 volumes by 2.2% on average. Its competing phases and elements may have used any of our builds. Put on one zero, their energies agreed within 0.13 meV per atom in nine of ten, but about one magnetic run in fifty ended in another state."}, "notes": ["A learned potential took the relaxation's first steps, and DFT finished it. No distortion of lower symmetry was looked for, except any that an order of spins or orbitals brings, so the crystal may be unstable against one.", "The values with spin–orbit coupling rest on a further run, with no atom moved and the spins started along c. All the others leave it out. With Pa to Cm we haven't tested the coupling's effect on the formation energy against measurement, and it can differ much between functionals and between programs.", "The hull is built from a list of measured and predicted phases of these elements, in the same method. Most of those were relaxed by a learned potential and then loosely by DFT, which in a few left the potential's cell as it was.", "In our tests the cohesive energies of Th to Cm missed by up to 1 eV per atom.", "The states at the Fermi level are averaged over about 0.1 eV.", "A label such as O1 counts that element's sites, in the structure's order.", "The formation energy is relative to bcc Cs, α-U, trigonal Te and O₂ molecules.", "Our list of phases has no other structure of this formula, so none was compared.", "A partly filled 5f shell has several states in r²SCAN, and a calculation can end in one that is up to 0.1 eV per atom above the lowest, with another gap and another ranking of the magnetic orders.", "The moments on uranium are the spins alone, without the orbital moment, which opposes the spin and is usually as large or larger. The real moments on uranium, and their order, may be quite different, or they may vanish.", "Uranium has no stable isotope, so this crystal is radioactive.", "r²SCAN can give a metal moments that are too large, or that the real one lacks, and can choose the wrong order."], "caution": "Some of these results are doubtful; see the notes after them.", "structure": {"cell": {"a": 7.365, "c": 18.998}, "sites": [["Cs", "6c", 0, 0, 0.38], ["U", "3a", 0, 0, 0], ["Te", "9d", 0.5, 0, 0.5], ["O", "18h", 0.1295, 0.8705, 0.1842], ["O", "18h", 0.1357, 0.8643, 0.9331]], "relaxed_in": "r²SCAN", "before_relaxation": {"source": "a calculated one from the Alexandria database", "space_group": "R-3m", "cell": {"a": 7.526, "c": 19.186}, "sites": [["Cs", "6c", 0, 0, 0.3803], ["U", "3a", 0, 0, 0], ["Te", "9d", 0.5, 0, 0.5], ["O", "18h", 0.129, 0.871, 0.1862], ["O", "18h", 0.13, 0.87, 0.9361]]}}, "values": {"formation_energy_eV_per_atom": -1.789, "energy_above_hull_meV_per_atom": 9, "cohesive_energy_eV_per_atom": 4.44, "band_gap_eV": 0.0, "states_at_fermi_level_per_eV_per_atom": 0.09, "unenhanced_sommerfeld_coefficient_mJ_per_K2_per_mol_of_atoms": 0.21, "density_g_per_cm3": 6.02, "volume_Å3_per_atom": 16.53, "magnetic_order": "ferromagnetic", "kind_of_order_is_decided_in_this_method": false, "net_moment_μB_per_formula_unit": 1.15, "formation_energy_with_spin_orbit_eV_per_atom": -1.785, "band_gap_with_spin_orbit_eV": 0.0, "states_at_fermi_level_with_spin_orbit_per_eV_per_atom": 0.09, "dimensions_of_bonding": 3, "is_polar": false, "nearest_neighbours_Å": {"Te–O": 1.94, "U–O": 2.15, "Cs–O": 3.25}, "neighbours": {"Cs": "15 O at 3.25 to 3.72 Å [3 more O at 4.07 Å]", "U": "6 O at 2.15 Å [UO₆ octahedron]", "Te": "6 O (2 at 1.94 and 4 at 1.96 Å) [TeO₆ octahedron, angles 86 to 94°]", "O1": "2 Te at 1.96 Å (140° apart) and 2 Cs at 3.25 and 3.69 Å", "O2": "1 Te at 1.94 Å, 1 U at 2.15 Å and 3 Cs (1 at 3.32 and 2 at 3.72 Å)"}, "lowest_mixture_of_other_formulas": [{"formula": "CsTe2O6", "space_group": "R-3m", "share_of_atoms": 0.5, "formation_energy_eV_per_atom": -1.29, "structure_is_from": "the Materials Project"}, {"formula": "CsUTeO6", "space_group": "Imma", "share_of_atoms": 0.5, "formation_energy_eV_per_atom": -2.305, "structure_is_from": "Alexandria"}], "energy_above_that_mixture_meV_per_atom": 9}, "notes_on_the_results": {"notes": ["Through its 6 O, U shares corners with 6 Te. Through its 6 O, Te shares corners with 2 U and 4 Te (Te–O–Te 140°). That count leaves out Cs.", "The relaxed crystal is itself among the listed phases, one from Alexandria.", "The magnetic order is undecided, since the lowest states are too close to rank with confidence.", "Its Fermi level lies about 0.9 eV above a gap of about 1.6 eV, with 2 electrons between them for every 18 atoms. r²SCAN puts the filled 5f levels of uranium too high and the empty ones too low, which can close a gap, and then makes its magnetic order unreliable. Such salts are usually insulators, so the real crystal may well have a gap."]}, "run_times": {"relaxation_and_ground_state": ["The learned potential PET-OMat, first guess at the structure, which DFT may not use (18 atoms): 10 s on 4 vCPUs (AMD EPYC).", "r²SCAN single point, 3 runs (18 atoms): from 12 s (4×4×4 k-mesh, spin-polarised, light settings) to 29 s (3×3×3 k-mesh, spin-polarised) on 4 vCPUs, summing to 56 s.", "r²SCAN single point, 7 runs: from 9 s (18 atoms, 7×7×7 k-mesh) to 79 s (36 atoms, 216 k-points, spin-polarised) on 16 vCPUs, summing to 3.0 min.", "r²SCAN relaxation, 3 runs (18 atoms): from 26 s (5×5×5 k-mesh, 6 steps) to 87 s (5×5×5 k-mesh, spin-polarised, 8 steps) on 16 vCPUs, summing to 3.2 min.", "r²SCAN single point with band energies (18 atoms, 432 k-points, bands at 101 k-points, spin-polarised): 34 s on 16 vCPUs (Intel Xeon).", "r²SCAN single point with density of states (18 atoms, 4×4×4 k-mesh, 8×8×8 k-mesh for the density of states, spin-polarised): 12 s on 16 vCPUs (AMD EPYC).", "r²SCAN+SOC single point with density of states (18 atoms, 4×4×4 k-mesh, 8×8×8 k-mesh for the density of states): 92 s on 16 vCPUs (Intel Xeon).", "Together these used 2.3 vCPU-hours."]}}